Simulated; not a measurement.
{"formula": "AgTaP2O6(P2O7)", "space_group": "P2_12_12_1", "property": "electric field gradients and quadrupole couplings", "method": {"name": "r²SCAN", "program": "dft", "known_error": "In our tests on 74 crystals, 83 quadrupole couplings of various elements lay typically 10% from the measured ones, and within 25% four times in five, though small ones can be far off."}, "notes": ["The gradients are for atoms at rest. Vzz is the tensor's principal value of largest size. A coupling is the size of eQVzz/h, for the isotope's tabulated quadrupole moment Q (Stone, IAEA, INDC(NDS)-0833, 2021). A site's number counts its element's sites in the structure's order.", "Spin–orbit coupling is left out, which can move the gradients at and beside Ta. In our tests it moved some heavy elements' by next to nothing, and Bi's in Bi₂Se₃ by over half.", "The remaining notes are on the crystal's structure and ground state.", "r²SCAN puts Cu's and Ag's filled d levels too high, so such a compound's gap is typically 0.8 to 1.5 eV too narrow, and can close.", "With spin–orbit coupling a gap in r²SCAN is usually too narrow, so it needn't be nearer the real one than the gap without."], "caution": "The crystal's structure or ground state is in some doubt; see the notes after the results.", "structure": {"cell": {"a": 7.098, "b": 8.304, "c": 17.458}, "sites": [["Ag", "4a", 0.2084, 0.2131, 0.4794], ["Ta", "4a", 0.2293, 0.777, 0.7144], ["P", "4a", 0.0651, 0.808, 0.4249], ["P", "4a", 0.0866, 0.3975, 0.9246], ["P", "4a", 0.0993, 0.4002, 0.6611], ["P", "4a", 0.0995, 0.8465, 0.1711], ["O", "4a", 0.0066, 0.2805, 0.9893], ["O", "4a", 0.0147, 0.8413, 0.6476], ["O", "4a", 0.0733, 0.5694, 0.9426], ["O", "4a", 0.0766, 0.3008, 0.2818], ["O", "4a", 0.0708, 0.8527, 0.0878], ["O", "4a", 0.0825, 0.8274, 0.8043], ["O", "4a", 0.1063, 0.2673, 0.1239], ["O", "4a", 0.1073, 0.4109, 0.5775], ["O", "4a", 0.1301, 0.5595, 0.7053], ["O", "4a", 0.1593, 0.9622, 0.4118], ["O", "4a", 0.1749, 0.0024, 0.2085], ["O", "4a", 0.1995, 0.6556, 0.4149], ["O", "4a", 0.2426, 0.7118, 0.1989]], "relaxed_in": "r²SCAN", "starting_structure": "a measured one from the Crystallography Open Database"}, "values": {"sites": {"Ag": {"Vzz_1e21_V_per_m2": -3.87, "asymmetry": 0.52}, "Ta": {"Vzz_1e21_V_per_m2": -5.28, "asymmetry": 0.37, "isotope": "181Ta", "quadrupole_coupling_size_MHz": 405, "highest_NQR_line_MHz": 85.5}, "P1": {"Vzz_1e21_V_per_m2": -6.78, "asymmetry": 0.38}, "P2": {"Vzz_1e21_V_per_m2": -6.75, "asymmetry": 0.53}, "P3": {"Vzz_1e21_V_per_m2": -6.57, "asymmetry": 0.51}, "P4": {"Vzz_1e21_V_per_m2": -5.82, "asymmetry": 0.44}, "O1": {"Vzz_1e21_V_per_m2": 13.8, "asymmetry": 0.31, "Vzz_axis": "at 23° to its shortest bond (to P)", "isotope": "17O", "quadrupole_coupling_size_MHz": 8.56, "highest_NQR_line_MHz": 2.52}, "O2": {"Vzz_1e21_V_per_m2": 10.4, "asymmetry": 0.19, "Vzz_axis": "towards a neighbouring P", "isotope": "17O", "quadrupole_coupling_size_MHz": 6.42, "highest_NQR_line_MHz": 1.91}, "O3": {"Vzz_1e21_V_per_m2": 7.92, "asymmetry": 0.23, "Vzz_axis": "towards a neighbouring P", "isotope": "17O", "quadrupole_coupling_size_MHz": 4.91, "highest_NQR_line_MHz": 1.46}, "O4": {"Vzz_1e21_V_per_m2": 9.96, "asymmetry": 0.05, "Vzz_axis": "towards a neighbouring P", "isotope": "17O", "quadrupole_coupling_size_MHz": 6.17, "highest_NQR_line_MHz": 1.85}, "O5": {"Vzz_1e21_V_per_m2": 7.61, "asymmetry": 0.28, "Vzz_axis": "towards a neighbouring P", "isotope": "17O", "quadrupole_coupling_size_MHz": 4.71, "highest_NQR_line_MHz": 1.39}, "O6": {"Vzz_1e21_V_per_m2": 9.64, "asymmetry": 0.03, "Vzz_axis": "towards a neighbouring P", "isotope": "17O", "quadrupole_coupling_size_MHz": 5.97, "highest_NQR_line_MHz": 1.79}, "O7": {"Vzz_1e21_V_per_m2": 10.5, "asymmetry": 0.14, "Vzz_axis": "towards a neighbouring P", "isotope": "17O", "quadrupole_coupling_size_MHz": 6.49, "highest_NQR_line_MHz": 1.94}, "O8": {"Vzz_1e21_V_per_m2": 7.51, "asymmetry": 0.1, "Vzz_axis": "along c (towards a neighbouring P)", "isotope": "17O", "quadrupole_coupling_size_MHz": 4.65, "highest_NQR_line_MHz": 1.39}, "O9": {"Vzz_1e21_V_per_m2": 9.75, "asymmetry": 0.16, "Vzz_axis": "towards a neighbouring P", "isotope": "17O", "quadrupole_coupling_size_MHz": 6.03, "highest_NQR_line_MHz": 1.8}, "O10": {"Vzz_1e21_V_per_m2": 7.9, "asymmetry": 0.17, "Vzz_axis": "towards a neighbouring P", "isotope": "17O", "quadrupole_coupling_size_MHz": 4.89, "highest_NQR_line_MHz": 1.46}, "O11": {"Vzz_1e21_V_per_m2": 9.87, "asymmetry": 0.1, "Vzz_axis": "towards a neighbouring P", "isotope": "17O", "quadrupole_coupling_size_MHz": 6.11, "highest_NQR_line_MHz": 1.83}, "O12": {"Vzz_1e21_V_per_m2": 14.8, "asymmetry": 0.26, "Vzz_axis": "at 19° to its shortest bond (to P)", "isotope": "17O", "quadrupole_coupling_size_MHz": 9.14, "highest_NQR_line_MHz": 2.71}, "O13": {"Vzz_1e21_V_per_m2": 13.5, "asymmetry": 0.32, "Vzz_axis": "at 21° to its shortest bond (to P)", "isotope": "17O", "quadrupole_coupling_size_MHz": 8.37, "highest_NQR_line_MHz": 2.46}}}, "ground_state": {"method": "r²SCAN", "program": "dft", "energy_above_hull_meV_per_atom": 0, "magnetic_order": "none"}, "notes_on_the_results": {"notes": ["By Löwdin's projections, O1's p orbital along the axis of Vzz holds 1.48 electrons, and the two across it 1.81 each on average; O12's p orbital along the axis of Vzz holds 1.47 electrons, and the two across it 1.82 each on average; O13's p orbital along the axis of Vzz holds 1.48 electrons, and the two across it 1.81 each on average. These counts move charge from anions to cations, so they compare only between sites with like neighbours, and to about 0.03 electron. In our tests such counts followed large changes of a gradient, but not always those of about 10%.", "The remaining notes are on the crystal's structure and ground state.", "The ground state's band edges weren't searched for again with spin–orbit coupling, so its gap with that may be too wide."]}, "run_times": {"this_property": ["r²SCAN single point with electric field gradients (76 atoms, 48 k-points): 62 s on 16 vCPUs (AMD EPYC).", "r²SCAN single point (76 atoms, 48 k-points): 2.1 min on 16 vCPUs (AMD EPYC).", "Together these used 50 vCPU-minutes."]}}